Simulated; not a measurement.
{"formula": "Al2Te3", "space_group": "Cc", "property": "orbital make-up of the electronic states", "method": {"name": "r²SCAN+rVV10, with Löwdin's projections of the states", "program": "our DFT code", "known_error": "In our tests on 61 crystals, our DFT code and VASP agreed within 0.05 eV on a centre and 1 point on a share nine times in ten, but another choice of orbitals often changes a share by 10 to 60% of itself, and typically moves a centre by 0.1 eV, or by 0.3 for an early metal's d and 0.7 for a metal's p."}, "notes": ["Our DFT code projects the states on free atoms' orbitals, made orthogonal by Löwdin's method, and our own script averages over energy, so counts and shares are approximate.", "A shell's centre is the mean energy of the middle 80% of its filled states, over all its element's atoms, and its marks are the means around their 10% and 90% points. Its count includes its share of the bonds, so a formally empty shell has one too.", "Energies are from the valence-band top, and states are counted down to −17 eV. A shell may have gaps between its marks, so its centre is a mean and needn't be a level. Weight in a distant band can pull a mark far out, and the centre too.", "The shares of the highest filled and the lowest empty state are means over any states that are degenerate with them. Those within 0.3 eV can differ, since a flatter band nearby can outweigh that state.", "These states are calculated without spin–orbit coupling, which would split Te 5p.", "The remaining notes are on the crystal's structure and ground state.", "The gap in r²SCAN+rVV10 is typically 20 to 30% too narrow, by our tests.", "With spin–orbit coupling a gap in r²SCAN+rVV10 is usually too narrow, so it needn't be nearer the real one than the gap without."], "caution": "Some of these results are doubtful; see the notes after them.", "structure": {"cell": {"a": 12.688, "b": 7.289, "c": 8.001, "beta": 120.5}, "sites": [["Al", "4a", 0, 0.0657, 0], ["Al", "4a", 0.1607, 0.4051, 0.4919], ["Te", "4a", 0.0237, 0.4184, 0.1069], ["Te", "4a", 0.2095, 0.0847, 0.6382], ["Te", "4a", 0.3627, 0.3961, 0.1146]], "relaxed_in": "r²SCAN+rVV10", "starting_structure": "a calculated one from the Materials Project"}, "values": {"filled_shells": {"Al 3p": {"electrons_per_atom": 1.8, "centre_eV": null, "lower_mark_eV": null, "upper_mark_eV": -1.8}, "Te 5s": {"electrons_per_atom": 1.7, "centre_eV": -11.22, "lower_mark_eV": -12.2, "upper_mark_eV": -6.7}, "Te 5p": {"electrons_per_atom": 4.4, "centre_eV": -2.69, "lower_mark_eV": -5.4, "upper_mark_eV": -0.9}}, "shares_within_0.3_eV_of_the_valence_band_top_percent": {"Te 5p": 92, "Al 3p": 4, "Te 5s": 1, "the rest": 3}, "shares_within_0.3_eV_of_the_conduction_band_bottom_percent": {"Al 3p": 27, "Te 5p": 25, "Te 5s": 7, "the rest": 40}, "shares_of_the_highest_filled_state_percent": {"Te 5p": 95, "Al 3p": 2, "the rest": 3}, "shares_of_the_lowest_empty_state_percent": {"Al 3p": 32, "Te 5p": 19, "Te 5s": 11, "the rest": 37}}, "ground_state": {"method": "r²SCAN+rVV10", "program": "our DFT code", "energy_above_hull_meV_per_atom": 5, "magnetic_order": "none"}, "notes_on_the_results": {"notes": ["Part of Al 3p lies far down, among the s bands, which pull its lower mark down to −11.6 eV, and can pull its centre too, which comes out at −5.04 eV, so neither is given as a value.", "The rest of the states lies in shells that aren't named, such as most elements' outer s, or in no orbital, as between the atoms. At the conduction-band bottom it is so large that the named shells are a poor description.", "The remaining notes are on the crystal's structure and ground state.", "The crystal lies 5 meV per atom above another structure of this formula, one from the Materials Project in space group P2_1/c."]}, "run_times": {"this_property": ["Our DFT code, r²SCAN+rVV10 single point with density of states (10 atoms, 100 k-points, 800-point k-mesh for the density of states): 69 s on 16 vCPUs (AMD EPYC)."]}}